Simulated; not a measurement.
{"formula": "SnP4O11", "space_group": "P2_1/c", "property": "electric field gradients and quadrupole couplings", "method": {"name": "r²SCAN", "program": "dft", "known_error": "In our tests on 74 crystals, 83 quadrupole couplings of various elements lay typically 10% from the measured ones, and within 25% four times in five, though small ones can be far off."}, "notes": ["The gradients are for atoms at rest. Vzz is the tensor's principal value of largest size. A coupling is the size of eQVzz/h, for the isotope's tabulated quadrupole moment Q (Stone, IAEA, INDC(NDS)-0833, 2021). A site's number counts its element's sites in the structure's order.", "Spin–orbit coupling is left out, which can move the gradients at and beside Sn. In our tests it moved some heavy elements' by next to nothing, and Bi's in Bi₂Se₃ by over half.", "The remaining notes are on the crystal's structure and ground state.", "The gap in r²SCAN is typically 20 to 30% too narrow, by our tests."], "caution": "The crystal's structure or ground state is in some doubt; see the notes after the results.", "structure": {"cell": {"a": 5.966, "b": 22.462, "c": 7.598, "beta": 103.94}, "sites": [["Sn", "4e", -0.0097, 0.1048, 0.4099], ["P", "4e", 0.313, 0.0766, 0.8731], ["P", "4e", 0.3744, 0.6831, 0.518], ["P", "4e", 0.4199, 0.6917, 0.9198], ["P", "4e", 0.4255, 0.0207, 0.2362], ["O", "4e", 0.1006, 0.0808, 0.7292], ["O", "4e", 0.1704, 0.6632, 0.3837], ["O", "4e", 0.2212, 0.679, -0.0004], ["O", "4e", 0.2768, 0.0179, 0.3637], ["O", "4e", 0.2629, 0.0439, 1.041], ["O", "4e", 0.315, 0.6966, 0.703], ["O", "4e", 0.3536, 0.5538, 0.2344], ["O", "4e", 0.3691, 0.1554, 0.5433], ["O", "4e", 0.4092, 0.1401, 0.9453], ["O", "4e", 0.4705, 0.5476, 0.6755], ["O", "4e", 0.4992, 0.7398, 0.467]], "relaxed_in": "r²SCAN", "starting_structure": "a calculated one from the Materials Project"}, "values": {"sites": {"Sn": {"Vzz_1e21_V_per_m2": 7.54, "asymmetry": 0.71}, "P1": {"Vzz_1e21_V_per_m2": -6.75, "asymmetry": 0.29}, "P2": {"Vzz_1e21_V_per_m2": -6.73, "asymmetry": 0.34}, "P3": {"Vzz_1e21_V_per_m2": -9.34, "asymmetry": 0.45}, "P4": {"Vzz_1e21_V_per_m2": -10.6, "asymmetry": 0.38}, "O1": {"Vzz_1e21_V_per_m2": 8.98, "asymmetry": 0.12, "Vzz_axis": "towards a neighbouring P", "isotope": "17O", "quadrupole_coupling_size_MHz": 5.56, "highest_NQR_line_MHz": 1.66}, "O2": {"Vzz_1e21_V_per_m2": 8.29, "asymmetry": 0.15, "Vzz_axis": "towards a neighbouring P", "isotope": "17O", "quadrupole_coupling_size_MHz": 5.13, "highest_NQR_line_MHz": 1.53}, "O3": {"Vzz_1e21_V_per_m2": 9.27, "asymmetry": 0.21, "Vzz_axis": "towards a neighbouring P", "isotope": "17O", "quadrupole_coupling_size_MHz": 5.74, "highest_NQR_line_MHz": 1.71}, "O4": {"Vzz_1e21_V_per_m2": 7.99, "asymmetry": 0.24, "Vzz_axis": "towards a neighbouring P", "isotope": "17O", "quadrupole_coupling_size_MHz": 4.95, "highest_NQR_line_MHz": 1.47}, "O5": {"Vzz_1e21_V_per_m2": 13.7, "asymmetry": 0.25, "Vzz_axis": "at 20° to its shortest bond (to P)", "isotope": "17O", "quadrupole_coupling_size_MHz": 8.5, "highest_NQR_line_MHz": 2.52}, "O6": {"Vzz_1e21_V_per_m2": 14.4, "asymmetry": 0.21, "Vzz_axis": "at 17° to its shortest bond (to P)", "isotope": "17O", "quadrupole_coupling_size_MHz": 8.93, "highest_NQR_line_MHz": 2.66}, "O7": {"Vzz_1e21_V_per_m2": 9.01, "asymmetry": 0.05, "Vzz_axis": "towards a neighbouring P", "isotope": "17O", "quadrupole_coupling_size_MHz": 5.58, "highest_NQR_line_MHz": 1.67}, "O8": {"Vzz_1e21_V_per_m2": 8.53, "asymmetry": 0.13, "Vzz_axis": "towards a neighbouring P", "isotope": "17O", "quadrupole_coupling_size_MHz": 5.28, "highest_NQR_line_MHz": 1.58}, "O9": {"Vzz_1e21_V_per_m2": 15.1, "asymmetry": 0.23, "Vzz_axis": "at 16° to its shortest bond (to P)", "isotope": "17O", "quadrupole_coupling_size_MHz": 9.37, "highest_NQR_line_MHz": 2.78}, "O10": {"Vzz_1e21_V_per_m2": 13.5, "asymmetry": 0.39, "Vzz_axis": "at 23° to its shortest bond (to P)", "isotope": "17O", "quadrupole_coupling_size_MHz": 8.33, "highest_NQR_line_MHz": 2.43}, "O11": {"Vzz_1e21_V_per_m2": 13.8, "asymmetry": 0.33, "Vzz_axis": "at 22° to its shortest bond (to P)", "isotope": "17O", "quadrupole_coupling_size_MHz": 8.53, "highest_NQR_line_MHz": 2.51}}}, "ground_state": {"method": "r²SCAN", "program": "dft", "energy_above_hull_meV_per_atom": 44, "magnetic_order": "none"}, "notes_on_the_results": {"notes": ["By Löwdin's projections, O11's p orbital along the axis of Vzz holds 1.47 electrons, and the two across it 1.81 each on average; O6's p orbital along the axis of Vzz holds 1.48 electrons, and the two across it 1.81 each on average; O9's p orbital along the axis of Vzz holds 1.47 electrons, and the two across it 1.82 each on average. These counts move charge from anions to cations, so they compare only between sites with like neighbours, and to about 0.03 electron. In our tests such counts followed large changes of a gradient, but not always those of about 10%.", "The remaining notes are on the crystal's structure and ground state.", "The crystal's relaxation moved far from the starting structure.", "Another structure of this formula, one from the Materials Project in space group Cmce, lies 19 meV per atom below the crystal."]}, "run_times": {"this_property": ["r²SCAN single point with electric field gradients (64 atoms, 40 k-points): 35 s on 16 vCPUs (Intel Xeon).", "r²SCAN single point (64 atoms, 40 k-points): 68 s on 16 vCPUs (Intel Xeon).", "Together these used 27 vCPU-minutes."]}}